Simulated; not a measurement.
{"formula": "In(TeO3)F", "space_group": "P2_1/c", "property": "Bader charges", "method": {"name": "r²SCAN+rVV10, with Bader's analysis of the density", "program": "our DFT code", "known_error": "In our tests on over 100 crystals, our DFT code's and VASP's mean charges of an element differed by 0.01 e in the median, and by about 0.3 e at most, in perchlorates, where our DFT code's match a calculation with all the electrons."}, "notes": ["A Bader charge is not an oxidation state: in a salt it's usually smaller, and in an alloy it also counts how the atoms share the space.", "Our own script averages the atoms' charges, and gives any maximum of the density on a bond between two like atoms of a non-metal or metalloid to those atoms.", "The values leave out spin–orbit coupling.", "The remaining notes are on the crystal's structure and ground state.", "The gap in r²SCAN+rVV10 is typically 20 to 30% too narrow, by our tests."], "structure": {"cell": {"a": 8.135, "b": 5.359, "c": 7.87, "beta": 88.37}, "sites": [["In", "4e", 0.1379, 0.2276, 0.3238], ["Te", "4e", 0.2974, 0.706, 0.1359], ["O", "4e", 0.0988, 0.5994, 0.668], ["O", "4e", 0.161, 0.0766, 0.5695], ["O", "4e", 0.2707, 0.5656, 0.3576], ["F", "4e", 0.3777, 0.051, 0.2781]], "relaxed_in": "r²SCAN+rVV10", "starting_structure": "a measured one from the Crystallography Open Database"}, "values": {"mean_charges_e": {"In": 2.05, "Te": 2.48, "O": -1.25, "F": -0.78}, "mean_basin_volumes_Å3": {"In": 11.7, "Te": 17.5, "O": 13.9, "F": 14.7}}, "ground_state": {"method": "r²SCAN+rVV10", "program": "our DFT code", "energy_above_hull_meV_per_atom": 0, "magnetic_order": "none"}, "run_times": {"this_property": ["Our DFT code, r²SCAN+rVV10 single point with Bader charges (24 atoms, 120 k-points): 19 s on 16 vCPUs (AMD EPYC)."]}}